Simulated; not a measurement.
{"material": "Pt(111) on BaO-ended BaTiO₃(001) (cubic perovskite structure)", "family": "metal films on oxides and halides", "design": {"metal": "Pt(111)", "substrate": "BaTiO3(001):BaO"}, "interface": "Pt(111) on BaO-ended BaTiO₃(001) (cubic perovskite structure)", "metal_structure": "fcc", "model": "A clean film on a clean face, at 0 K. It is strained to a common cell with at least six of its atoms to a layer, and never to a smaller one or a multiple of that, even where the two lattices match, so it usually meets the face at many different sites. The work of adhesion is the work to part them, or twice the metal's surface energy if that is less. The contact angle follows from it by the Young–Dupré equation.", "method": "r²SCAN+rVV10 with PAW, in the DFT code. The learned potential PET-MAD searched for the face's reconstruction and the film's placing, and DFT relaxed the lowest that it found, with the ceramic's lower half held and the film's outer layers rigid. There is no dipole correction. Each material's crystal, the ceramic's surface energy and the metal's were calculated once beforehand, and aren't among this design's timed runs. The crystals are from the DFT code, and a surface energy whose method isn't given above is from the DFT code.", "check_against_measurements": {"summary": "The work of adhesion was compared with published wetting, mostly read at second hand (Harding 1970, Ogino 1973, Li 1992, Gladkikh 2015, and others). Nearly all is of liquid drops, whose works were divided by 0.78, the median ratio of the liquids' measured tensions to the calculated surface energies. On 46 pairs, changes were 0.73 J/m² off, against 0.84 for predicting none, but changes of substrate alone were no better than predicting none, and Fe, Co and Ni on silica came out about 1 J/m² too low. So the least change is supported only for a change of metal. A single contact angle, fitted to all pairs, does better, at 0.60. Pairs that reacted in the laboratory were left out, though some are allowed here, such as Ti on MgO. The angle was not scored, and the height and the barrier are unchecked. Three pairs that were found later, on Y₂O₃ and BaTiO₃, were missed by 0.4 to 0.6 J/m², and leave those figures nearly as they are. Only 16 of the listed crystals were compared, so the rest are unchecked, as are films of Sb, Bi and compounds.", "properties": {"work of adhesion": {"bar": "missed, with an error in a change of 0.73 J/m² where at most 0.45 was allowed, and 73% of signs right where 80% were needed", "least_change_taken_as_resolved": "0.8 J/m²"}}, "failed": {"a work of adhesion's change between two substrates": "an error in a change of 0.68 J/m², against a bar of 0.45 and 0.60 for predicting no change"}}, "warnings": ["There is no Hubbard U, and no spin unless the metal is a magnet, so electrons that pass to the oxide's cations are poorly described."], "work_of_adhesion_J_per_m2": 0.88, "work_to_part_J_per_m2": 0.88, "work_to_part_before_sides_relax_J_per_m2": 1.02, "work_to_part_by_PET_MAD_J_per_m2": 0.77, "given_back_as_sides_relax_J_per_m2": {"film": 0.01, "ceramic": 0.13}, "contact_angle_degrees": 125, "metal_surface_energy_J_per_m2": 2.1, "ceramic_surface_energy_mean_of_both_faces_J_per_m2": 1.28, "first_layer_above_highest_ceramic_atom_angstrom": 3.21, "first_layer_to_nearest_ceramic_atom": {"Pt–Ba": {"least_angstrom": 3.31, "mean_angstrom": 3.59, "film_atoms": 12, "film_atoms_near_the_least": 7, "near_means_within_angstrom": 0.35}, "Pt–O": {"least_angstrom": 3.28, "mean_angstrom": 3.65, "film_atoms": 12, "film_atoms_near_the_least": 5, "near_means_within_angstrom": 0.35}, "Pt–Ti": {"least_angstrom": 5.11, "mean_angstrom": 5.37, "film_atoms": 12, "film_atoms_near_the_least": 7, "near_means_within_angstrom": 0.35}}, "in_the_top_angstrom_of_a_cell_of_the_bare_face": "1 O and 1 Ba", "area_angstrom2": 79.3, "film_principal_strains": [0.0144, -0.0239], "angle_as_laid_between_film_shortest_in_plane_bond_and_face_shortest_repeat_degrees": 14.0, "k_mesh": [5, 2, 1], "electron_barrier_with_HSE06_edges_eV": 2.53, "ceramic_HSE06_gap_on_its_mesh_eV": 3.24, "barrier_range_over_the_middle_atoms_eV": 0.18, "barrier_definition": "The bulk's HSE06 conduction edge, lined up on the electrostatic potential at the slab's middle atoms, less the slab's r²SCAN+rVV10 Fermi level. The range is the span of those atoms' line-ups. That span is between single sites of a thin, relaxed slab, and isn't the mean's error. In 173 test designs the innermost atoms alone moved the mean by at most about 0.25 eV.", "structure_relaxed_by_PET_MAD": {"cell_angstrom": [[3.982, 3.982, 0.0], [-7.965, 11.947, 0.0], [0.0, 0.0, 31.146]], "elements": ["Ba", "Ba", "Ba", "Ba", "Ba", "O", "O", "O", "O", "O", "Ti", "Ti", "Ti", "Ti", "Ti", "O", "O", "O", "O", "O", "O", "O", "O", "O", "O", "Ba", "Ba", "Ba", "Ba", "Ba", "O", "O", "O", "O", "O", "Ti", "Ti", "Ti", "Ti", "Ti", "O", "O", "O", "O", "O", "O", "O", "O", "O", "O", "Ba", "Ba", "Ba", "Ba", "Ba", "O", "O", "O", "O", "O", "Ti", "Ti", "Ti", "Ti", "Ti", "O", "O", "O", "O", "O", "O", "O", "O", "O", "O", "Pt", "Pt", "Pt", "Pt", "Pt", "Pt", "Pt", "Pt", "Pt", "Pt", "Pt", "Pt", "Pt", "Pt", "Pt", "Pt", "Pt", "Pt", "Pt", "Pt", "Pt", "Pt", "Pt", "Pt", "Pt", "Pt", "Pt", "Pt", "Pt", "Pt", "Pt", "Pt", "Pt", "Pt", "Pt", "Pt", "Pt", "Pt", "Pt", "Pt", "Pt", "Pt", "Pt", "Pt", "Pt", "Pt", "Pt", "Pt"], "positions_angstrom": [[-3.982, 7.944, 15.582], [-3.991, 11.933, 15.565], [-7.962, 11.935, 15.564], [0.005, 3.964, 15.566], [0.003, 7.938, 15.561], [-1.991, 5.986, 15.456], [-1.999, 9.959, 15.459], [-5.968, 9.965, 15.457], [1.989, 1.996, 15.452], [1.986, 5.979, 15.453], [-1.987, 5.946, 13.631], [-1.988, 9.926, 13.634], [-5.966, 9.926, 13.632], [-5.966, 13.911, 13.628], [1.998, 5.945, 13.628], [-0.006, 9.961, 13.544], [-3.987, 9.961, 13.54], [-3.986, 13.944, 13.543], [-0.005, 1.998, 13.54], [-0.005, 5.98, 13.54], [-1.996, 7.977, 13.542], [-1.994, 11.959, 13.545], [-5.976, 11.96, 13.541], [1.989, 3.995, 13.54], [-1.995, 3.996, 13.544], [-3.982, 7.958, 11.526], [-3.98, 11.94, 11.526], [0.003, -0.007, 11.524], [0.001, 3.978, 11.525], [0.0, 7.96, 11.526], [-1.994, 5.976, 11.43], [-1.993, 9.958, 11.43], [-5.975, 9.958, 11.429], [1.99, 1.994, 11.43], [1.99, 5.976, 11.43], [-1.991, 5.974, 9.522], [-1.991, 9.956, 9.522], [-5.974, 9.956, 9.522], [1.991, 1.991, 9.522], [1.991, 5.974, 9.522], [-3.982, 5.974, 9.522], [-3.982, 9.956, 9.522], [-3.982, 13.938, 9.522], [0.0, 1.991, 9.522], [0.0, 5.974, 9.522], [-1.991, 7.965, 9.522], [-1.991, 11.947, 9.522], [-5.974, 11.947, 9.522], [1.991, 3.982, 9.522], [-1.991, 3.982, 9.522], [-3.973, 7.974, 7.445], [-3.973, 11.956, 7.445], [-7.955, 11.956, 7.445], [0.009, 3.991, 7.445], [0.009, 7.974, 7.445], [-2.004, 5.961, 7.501], [-2.004, 9.943, 7.501], [-5.986, 9.943, 7.501], [-5.986, 13.925, 7.501], [1.979, 5.961, 7.501], [-1.915, 6.048, 5.63], [-1.915, 10.03, 5.63], [-5.898, 10.03, 5.63], [-5.898, 14.012, 5.63], [2.067, 6.048, 5.63], [-0.102, 9.892, 5.5], [-4.084, 9.892, 5.5], [-4.084, 13.875, 5.5], [-0.102, 1.928, 5.5], [-0.102, 5.91, 5.5], [-2.054, 7.863, 5.5], [-2.054, 11.845, 5.5], [-6.037, 11.845, 5.5], [1.928, 3.88, 5.5], [-2.054, 3.88, 5.5], [-1.08, 14.128, 18.748], [-0.415, 11.471, 18.824], [-7.711, 20.77, 18.793], [-5.07, 20.096, 18.785], [-4.398, 17.452, 18.764], [-3.738, 14.784, 18.787], [0.918, 16.12, 18.797], [1.581, 13.467, 18.73], [-5.722, 22.755, 18.745], [-3.073, 22.085, 18.762], [-2.401, 19.438, 18.769], [-1.749, 16.78, 18.757], [-0.643, 15.678, 21.091], [0.033, 13.034, 21.09], [-7.264, 22.311, 21.116], [-4.612, 21.652, 21.091], [-3.95, 18.993, 21.104], [-3.291, 16.342, 21.098], [-2.621, 13.685, 21.108], [2.019, 15.006, 21.113], [-5.289, 24.301, 21.082], [-6.608, 19.651, 21.11], [-1.96, 20.981, 21.096], [-1.297, 18.327, 21.103], [-0.185, 17.226, 23.38], [0.478, 14.571, 23.38], [1.142, 11.916, 23.38], [-4.168, 23.199, 23.38], [-3.504, 20.544, 23.38], [-2.84, 17.89, 23.38], [-2.176, 15.235, 23.38], [-1.513, 12.58, 23.38], [-0.849, 9.925, 23.38], [-6.159, 21.208, 23.38], [-5.495, 18.553, 23.38], [-4.832, 15.898, 23.38], [-1.07, 14.128, 25.646], [-0.406, 11.473, 25.646], [-7.708, 20.766, 25.646], [-5.053, 20.102, 25.646], [-4.389, 17.447, 25.646], [-3.725, 14.792, 25.646], [0.921, 16.12, 25.646], [1.585, 13.465, 25.646], [-5.716, 22.757, 25.646], [-3.062, 22.093, 25.646], [-2.398, 19.438, 25.646], [-1.734, 16.783, 25.646]]}, "structure_relaxed_by_DFT": {"cell_angstrom": [[3.982, 3.982, 0.0], [-7.965, 11.947, 0.0], [0.0, 0.0, 31.146]], "elements": ["Ba", "Ba", "Ba", "Ba", "Ba", "O", "O", "O", "O", "O", "Ti", "Ti", "Ti", "Ti", "Ti", "O", "O", "O", "O", "O", "O", "O", "O", "O", "O", "Ba", "Ba", "Ba", "Ba", "Ba", "O", "O", "O", "O", "O", "Ti", "Ti", "Ti", "Ti", "Ti", "O", "O", "O", "O", "O", "O", "O", "O", "O", "O", "Ba", "Ba", "Ba", "Ba", "Ba", "O", "O", "O", "O", "O", "Ti", "Ti", "Ti", "Ti", "Ti", "O", "O", "O", "O", "O", "O", "O", "O", "O", "O", "Pt", "Pt", "Pt", "Pt", "Pt", "Pt", "Pt", "Pt", "Pt", "Pt", "Pt", "Pt", "Pt", "Pt", "Pt", "Pt", "Pt", "Pt", "Pt", "Pt", "Pt", "Pt", "Pt", "Pt", "Pt", "Pt", "Pt", "Pt", "Pt", "Pt", "Pt", "Pt", "Pt", "Pt", "Pt", "Pt", "Pt", "Pt", "Pt", "Pt", "Pt", "Pt", "Pt", "Pt", "Pt", "Pt", "Pt", "Pt"], "positions_angstrom": [[-3.975, 7.953, 15.489], [-3.971, 11.938, 15.492], [-7.956, 11.937, 15.495], [0.01, 3.97, 15.494], [0.011, 7.956, 15.491], [-1.992, 5.988, 15.424], [-2.007, 9.951, 15.43], [-5.97, 9.966, 15.424], [1.985, 1.99, 15.423], [1.979, 5.978, 15.423], [-1.968, 5.954, 13.583], [-1.972, 9.933, 13.583], [-5.95, 9.936, 13.583], [-5.952, 13.916, 13.583], [2.012, 5.952, 13.583], [-0.015, 9.962, 13.517], [-3.995, 9.962, 13.509], [-3.994, 13.944, 13.515], [-0.015, 1.996, 13.515], [-0.013, 5.98, 13.51], [-1.999, 7.977, 13.509], [-1.999, 11.957, 13.517], [-5.98, 11.958, 13.51], [1.983, 3.992, 13.515], [-1.998, 3.996, 13.515], [-3.98, 7.961, 11.504], [-3.979, 11.944, 11.504], [0.002, -0.003, 11.504], [0.002, 3.979, 11.504], [0.003, 7.962, 11.504], [-1.995, 5.975, 11.436], [-1.994, 9.958, 11.437], [-5.976, 9.957, 11.436], [1.989, 1.993, 11.436], [1.988, 5.975, 11.436], [-1.991, 5.974, 9.522], [-1.991, 9.956, 9.522], [-5.974, 9.956, 9.522], [1.991, 1.991, 9.522], [1.991, 5.974, 9.522], [-3.982, 5.974, 9.522], [-3.982, 9.956, 9.522], [-3.982, 13.938, 9.522], [0.0, 1.991, 9.522], [0.0, 5.974, 9.522], [-1.991, 7.965, 9.522], [-1.991, 11.947, 9.522], [-5.974, 11.947, 9.522], [1.991, 3.982, 9.522], [-1.991, 3.982, 9.522], [-3.973, 7.974, 7.445], [-3.973, 11.956, 7.445], [-7.955, 11.956, 7.445], [0.009, 3.991, 7.445], [0.009, 7.974, 7.445], [-2.004, 5.961, 7.501], [-2.004, 9.943, 7.501], [-5.986, 9.943, 7.501], [-5.986, 13.925, 7.501], [1.979, 5.961, 7.501], [-1.915, 6.048, 5.63], [-1.915, 10.03, 5.63], [-5.898, 10.03, 5.63], [-5.898, 14.012, 5.63], [2.067, 6.048, 5.63], [-0.102, 9.892, 5.5], [-4.084, 9.892, 5.5], [-4.084, 13.875, 5.5], [-0.102, 1.928, 5.5], [-0.102, 5.91, 5.5], [-2.054, 7.863, 5.5], [-2.054, 11.845, 5.5], [-6.037, 11.845, 5.5], [1.928, 3.88, 5.5], [-2.054, 3.88, 5.5], [-1.092, 14.141, 18.673], [-0.422, 11.481, 18.74], [-7.715, 20.785, 18.732], [-5.072, 20.114, 18.725], [-4.404, 17.466, 18.709], [-3.74, 14.8, 18.73], [0.914, 16.137, 18.733], [1.577, 13.486, 18.656], [-5.732, 22.764, 18.674], [-3.071, 22.105, 18.691], [-2.407, 19.452, 18.712], [-1.751, 16.804, 18.686], [-0.64, 15.673, 20.999], [0.034, 13.029, 20.995], [-7.264, 22.313, 21.023], [-4.614, 21.654, 21.004], [-3.951, 18.995, 21.016], [-3.288, 16.34, 21.009], [-2.618, 13.682, 21.022], [2.02, 15.001, 21.019], [-5.29, 24.302, 20.994], [-6.61, 19.652, 21.019], [-1.962, 20.983, 21.012], [-1.297, 18.325, 21.018], [-0.188, 17.213, 23.275], [0.475, 14.558, 23.275], [1.139, 11.903, 23.275], [-4.171, 23.187, 23.275], [-3.507, 20.532, 23.275], [-2.843, 17.877, 23.275], [-2.18, 15.222, 23.275], [-1.516, 12.567, 23.275], [-0.852, 9.912, 23.275], [-6.162, 21.196, 23.275], [-5.498, 18.541, 23.275], [-4.834, 15.886, 23.275], [-1.073, 14.116, 25.542], [-0.41, 11.461, 25.542], [-7.711, 20.753, 25.542], [-5.056, 20.089, 25.542], [-4.392, 17.434, 25.542], [-3.728, 14.779, 25.542], [0.918, 16.107, 25.542], [1.582, 13.452, 25.542], [-5.719, 22.744, 25.542], [-3.064, 22.08, 25.542], [-2.401, 19.426, 25.542], [-1.737, 16.771, 25.542]]}, "run_times": ["search of a film's placings with PET-MAD (123 atoms): 107 s on 16 vCPUs (AMD EPYC).", "r²SCAN+rVV10 relaxation of a slab, 5 runs (48 to 123 atoms): 80 to 358 s each on 16 vCPUs (AMD EPYC, Intel Xeon).", "r²SCAN+rVV10 relaxation of a joined cell (123 atoms): 639 s on 16 vCPUs (AMD EPYC).", "r²SCAN+rVV10 relaxation of a bare slab, 2 runs (75 atoms): 82 to 215 s each on 16 vCPUs (AMD EPYC).", "r²SCAN+rVV10 relaxation of a bare film in the DFT code, 2 runs (48 atoms): 151 to 177 s each on 16 vCPUs (AMD EPYC).", "r²SCAN+rVV10 single point of a crystal (5 atoms): 3 s on 16 vCPUs (AMD EPYC).", "HSE06 single point of a crystal (5 atoms): 19 s on 16 vCPUs (Intel Xeon).", "r²SCAN+rVV10 single point of a joined cell (123 atoms): 225 s on 16 vCPUs (Intel Xeon)."]}